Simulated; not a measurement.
{"formula": "Al(OH)3", "space_group": "P2_12_12_1", "property": "phonon spectrum", "method": {"name": "harmonic phonons by finite displacements in r²SCAN", "program": "The DFT code for the forces and phonopy 4.13 for the interpolation, with our own scripts for the force constants and sums", "known_error": "In our tests of r²SCAN on insulators without moments, the highest optical frequency at Γ, without any longitudinal shift, was typically 1.3% from the measured one (91 crystals) and the entropy at 298 K 1.2% (62), with nine in ten within about 6 and 4%, but one soft polar mode was 30% too low."}, "notes": ["The force constants are from frozen waves at 8 distinct wavevectors, on a superlattice that is at least 10 Å across.", "The LO–TO splitting is from Born charges and ε∞ found by perturbation theory with r²SCAN.", "The optical frequencies at Γ are without the shift of the longitudinal modes.", "The sums over the modes are given whether or not the crystal survives to each temperature, and leave out anharmonicity and thermal expansion.", "An instability between the calculated wavevectors could be missed, as could a weak one to a uniform strain.", "The Debye temperature is that of a Debye spectrum with the same mean frequency, and can lie far from the usual one, which rests on the sound waves.", "The dispersion's lines are in the reciprocal axes of the conventional cell, and run from Γ up to the wave that doubles the primitive cell. A point with * is interpolated, which is least sure for the lowest branches, and can make a real mode imaginary. At ζ = 0 the longitudinal modes have their shift for that direction.", "Wavevectors q are in the reciprocal axes of the conventional cell.", "The remaining notes are on the crystal's structure and ground state.", "The gap in r²SCAN is typically 20 to 30% too narrow, by our tests."], "structure": {"cell": {"a": 5.055, "b": 5.12, "c": 7.238}, "sites": [["Al", "4a", 0.2477, -0.0002, 0.4995], ["O", "4a", 0.07, 0.3163, 0.4373], ["O", "4a", 0.0826, 0.3194, 0.0569], ["O", "4a", 0.1352, 0.0357, 0.75], ["H", "4a", 0.0362, 0.1987, 0.7531], ["H", "4a", 0.0779, 0.3294, 0.3017], ["H", "4a", 0.2112, 0.4556, 0.0222]], "relaxed_in": "r²SCAN", "starting_structure": "a calculated one from the Materials Project"}, "values": {"has_imaginary_modes": false, "highest_frequency_cm-1": 3614, "optical_frequencies_at_gamma_cm-1": [167, 183, 212, 247, 253, 258, 288, 291, 298, 305, 309, 315, 327, 336, 338, 342, 344, 363, 368, 371, 384, 388, 398, 418, 427, 455, 458, 459, 471, 481, 493, 506, 520, 534, 551, 560, 576, 576, 578, 586, 609, 610, 613, 614, 621, 658, 666, 713, 738, 747, 817, 862, 903, 918, 952, 1041, 1134, 1152, 1157, 1158, 1175, 1213, 1223, 1245, 1262, 1263, 1273, 1276, 1292, 3225, 3226, 3309, 3312, 3316, 3379, 3382, 3387, 3521, 3521, 3603, 3603], "highest_longitudinal_frequency_at_gamma_cm-1": 3614, "frequencies_at_zone_boundary_cm-1": {"q = (0, 0, 1/2)": [114, 114, 118, 118, 209, 209, 221, 221, 250, 250, 299, 299, 313, 313, 319, 319, 338, 338, 349, 349, 360, 360, 397, 397, 409, 409, 438, 438, 460, 460, 468, 468, 484, 484, 502, 502, 540, 540, 546, 546, 577, 577, 608, 608, 638, 638, 640, 640, 656, 656, 734, 734, 786, 786, 839, 839, 1009, 1009, 1080, 1080, 1158, 1158, 1180, 1180, 1217, 1217, 1259, 1259, 1268, 1268, 1286, 1286, 3253, 3253, 3294, 3294, 3362, 3362, 3407, 3407, 3521, 3521, 3603, 3603], "q = (0, 1/2, 0)": [170, 170, 176, 176, 218, 218, 236, 236, 256, 256, 293, 293, 312, 312, 315, 315, 340, 340, 345, 345, 365, 365, 379, 379, 397, 397, 453, 453, 460, 460, 477, 477, 503, 503, 515, 515, 536, 536, 556, 556, 560, 560, 602, 602, 633, 633, 646, 646, 671, 671, 706, 706, 784, 784, 908, 908, 921, 921, 1087, 1087, 1154, 1154, 1168, 1168, 1232, 1232, 1249, 1249, 1270, 1270, 1289, 1289, 3226, 3226, 3326, 3326, 3333, 3333, 3391, 3391, 3570, 3570, 3584, 3584], "q = (1/2, 0, 0)": [173, 173, 184, 184, 214, 214, 236, 236, 245, 245, 276, 276, 292, 292, 312, 312, 327, 327, 364, 364, 374, 374, 390, 390, 409, 409, 447, 447, 452, 452, 480, 480, 501, 501, 509, 509, 531, 531, 539, 539, 572, 572, 604, 604, 633, 633, 651, 651, 669, 669, 726, 726, 807, 807, 903, 903, 919, 919, 1094, 1094, 1152, 1152, 1178, 1178, 1213, 1213, 1260, 1260, 1267, 1267, 1298, 1298, 3226, 3226, 3326, 3326, 3332, 3332, 3394, 3394, 3521, 3521, 3610, 3610], "q = (1/2, 1/2, 0)": [174, 174, 178, 178, 208, 208, 269, 269, 290, 290, 297, 297, 302, 302, 321, 321, 337, 337, 340, 340, 354, 354, 358, 358, 406, 406, 440, 440, 453, 453, 468, 468, 523, 523, 525, 525, 552, 552, 555, 555, 591, 591, 601, 601, 606, 606, 624, 624, 678, 678, 760, 760, 769, 769, 891, 891, 928, 928, 1083, 1083, 1152, 1152, 1186, 1186, 1227, 1227, 1255, 1255, 1258, 1258, 1271, 1271, 3226, 3226, 3320, 3320, 3336, 3336, 3383, 3383, 3570, 3570, 3578, 3578], "q = (0, 1/2, 1/2)": [182, 182, 186, 186, 213, 213, 216, 216, 280, 280, 285, 285, 313, 313, 318, 318, 334, 334, 338, 338, 365, 365, 376, 376, 431, 431, 453, 453, 462, 462, 475, 475, 479, 479, 519, 519, 546, 546, 546, 546, 560, 560, 574, 574, 655, 655, 655, 655, 685, 685, 694, 694, 800, 800, 809, 809, 1036, 1036, 1044, 1044, 1162, 1162, 1166, 1166, 1235, 1235, 1240, 1240, 1277, 1277, 1290, 1290, 3261, 3261, 3262, 3262, 3379, 3379, 3379, 3379, 3576, 3576, 3576, 3576], "q = (1/2, 0, 1/2)": [186, 186, 202, 202, 203, 203, 212, 212, 247, 247, 283, 283, 299, 299, 310, 310, 346, 346, 352, 352, 378, 378, 378, 378, 430, 430, 436, 436, 466, 466, 480, 480, 505, 505, 512, 512, 528, 528, 533, 533, 559, 559, 582, 582, 645, 645, 653, 653, 673, 673, 750, 750, 791, 791, 814, 814, 1025, 1025, 1063, 1063, 1166, 1166, 1167, 1167, 1214, 1214, 1258, 1258, 1276, 1276, 1292, 1292, 3253, 3253, 3271, 3271, 3357, 3357, 3402, 3402, 3521, 3521, 3609, 3609], "q = (1/2, 1/2, 1/2)": [208, 208, 208, 208, 237, 237, 237, 237, 260, 260, 260, 260, 316, 316, 316, 316, 340, 340, 340, 340, 365, 365, 365, 365, 427, 427, 427, 427, 480, 480, 480, 480, 514, 514, 514, 514, 534, 534, 534, 534, 592, 592, 592, 592, 629, 629, 629, 629, 719, 719, 719, 719, 795, 795, 795, 795, 1036, 1036, 1036, 1036, 1171, 1171, 1171, 1171, 1238, 1238, 1238, 1238, 1270, 1270, 1270, 1270, 3260, 3260, 3260, 3260, 3373, 3373, 3373, 3373, 3574, 3574, 3574, 3574]}, "dispersion_cm-1": {"(ζ, 0, 0)": {"ζ = 0": [0, 0, 0, 167, 183, 212, 247, 254, 258, 288, 291, 305, 305, 315, 318, 327, 336, 338, 342, 344, 363, 371, 384, 388, 391, 401, 418, 427, 455, 458, 460, 471, 481, 506, 520, 534, 535, 560, 563, 576, 578, 582, 586, 609, 610, 613, 621, 643, 658, 666, 719, 747, 817, 835, 862, 903, 918, 952, 1041, 1134, 1152, 1157, 1158, 1176, 1213, 1223, 1245, 1262, 1263, 1276, 1292, 1316, 3225, 3226, 3312, 3316, 3344, 3379, 3382, 3387, 3521, 3521, 3603, 3614], "ζ = 1/4*": [89, 101, 133, 190, 213, 224, 230, 238, 248, 259, 282, 291, 297, 308, 319, 325, 333, 339, 344, 353, 372, 376, 386, 392, 406, 413, 414, 448, 450, 459, 464, 478, 482, 502, 512, 521, 540, 544, 553, 563, 566, 574, 598, 607, 618, 630, 637, 650, 658, 669, 719, 741, 808, 822, 876, 908, 919, 938, 1059, 1123, 1151, 1155, 1166, 1178, 1212, 1220, 1251, 1262, 1271, 1274, 1283, 1312, 3225, 3226, 3316, 3318, 3338, 3355, 3389, 3394, 3521, 3521, 3605, 3613], "ζ = 1/2": [173, 173, 184, 184, 214, 214, 236, 236, 245, 245, 276, 276, 292, 292, 312, 312, 327, 327, 364, 364, 374, 374, 390, 390, 409, 409, 447, 447, 452, 452, 480, 480, 501, 501, 509, 509, 531, 531, 539, 539, 572, 572, 604, 604, 633, 633, 651, 651, 669, 669, 726, 726, 807, 807, 903, 903, 919, 919, 1094, 1094, 1152, 1152, 1178, 1178, 1213, 1213, 1260, 1260, 1267, 1267, 1298, 1298, 3226, 3226, 3326, 3326, 3332, 3332, 3394, 3394, 3521, 3521, 3610, 3610]}, "(0, ζ, 0)": {"ζ = 0": [0, 0, 0, 167, 183, 212, 247, 253, 258, 288, 291, 298, 305, 309, 316, 331, 336, 338, 342, 345, 363, 368, 371, 388, 398, 418, 420, 427, 458, 459, 464, 472, 481, 493, 506, 533, 534, 551, 560, 576, 576, 586, 609, 609, 610, 613, 614, 621, 661, 713, 724, 738, 747, 850, 862, 903, 918, 952, 1048, 1133, 1152, 1157, 1158, 1175, 1217, 1223, 1245, 1263, 1273, 1276, 1292, 1294, 3225, 3226, 3309, 3312, 3350, 3379, 3382, 3387, 3521, 3562, 3603, 3603], "ζ = 1/4*": [86, 101, 138, 204, 215, 228, 229, 246, 246, 262, 283, 290, 305, 307, 316, 323, 337, 344, 344, 353, 354, 371, 372, 382, 404, 415, 434, 435, 465, 474, 478, 481, 482, 493, 504, 522, 523, 540, 555, 556, 586, 588, 604, 605, 615, 620, 627, 639, 659, 700, 712, 726, 758, 818, 888, 905, 916, 942, 1058, 1119, 1153, 1155, 1162, 1173, 1220, 1233, 1243, 1259, 1270, 1280, 1281, 1295, 3225, 3226, 3313, 3317, 3343, 3357, 3385, 3395, 3537, 3569, 3595, 3598], "ζ = 1/2": [170, 170, 176, 176, 218, 218, 236, 236, 256, 256, 293, 293, 312, 312, 315, 315, 340, 340, 345, 345, 365, 365, 379, 379, 397, 397, 453, 453, 460, 460, 477, 477, 503, 503, 515, 515, 536, 536, 556, 556, 560, 560, 602, 602, 633, 633, 646, 646, 671, 671, 706, 706, 784, 784, 908, 908, 921, 921, 1087, 1087, 1154, 1154, 1168, 1168, 1232, 1232, 1249, 1249, 1270, 1270, 1289, 1289, 3226, 3226, 3326, 3326, 3333, 3333, 3391, 3391, 3570, 3570, 3584, 3584]}, "(0, 0, ζ)": {"ζ = 0": [0, 0, 0, 168, 183, 222, 247, 253, 258, 288, 291, 298, 305, 309, 315, 327, 336, 339, 342, 344, 368, 371, 374, 384, 398, 402, 427, 447, 455, 458, 459, 471, 489, 493, 506, 520, 540, 551, 560, 576, 578, 579, 586, 610, 613, 614, 621, 658, 666, 675, 713, 738, 748, 817, 862, 918, 938, 986, 1041, 1133, 1157, 1158, 1175, 1184, 1213, 1223, 1246, 1262, 1273, 1273, 1276, 1292, 3226, 3281, 3309, 3312, 3316, 3379, 3382, 3425, 3521, 3521, 3603, 3603], "ζ = 1/4*": [61, 62, 111, 153, 162, 219, 238, 247, 254, 280, 293, 301, 301, 314, 315, 324, 328, 336, 348, 358, 358, 370, 385, 395, 399, 404, 428, 450, 452, 460, 460, 472, 484, 494, 506, 508, 540, 545, 548, 565, 577, 579, 603, 606, 614, 626, 635, 653, 663, 666, 722, 744, 748, 822, 839, 869, 976, 1022, 1033, 1120, 1157, 1158, 1176, 1183, 1214, 1221, 1250, 1263, 1270, 1272, 1279, 1290, 3233, 3280, 3284, 3307, 3339, 3377, 3389, 3420, 3521, 3521, 3603, 3603], "ζ = 1/2": [114, 114, 118, 118, 209, 209, 221, 221, 250, 250, 299, 299, 313, 313, 319, 319, 338, 338, 349, 349, 360, 360, 397, 397, 409, 409, 438, 438, 460, 460, 468, 468, 484, 484, 502, 502, 540, 540, 546, 546, 577, 577, 608, 608, 638, 638, 640, 640, 656, 656, 734, 734, 786, 786, 839, 839, 1009, 1009, 1080, 1080, 1158, 1158, 1180, 1180, 1217, 1217, 1259, 1259, 1268, 1268, 1286, 1286, 3253, 3253, 3294, 3294, 3362, 3362, 3407, 3407, 3521, 3521, 3603, 3603]}}, "density_of_states": {"bin_width_cm-1": 200, "percent_of_modes": [4, 24, 23, 12, 5, 8, 10, 0, 0, 0, 0, 0, 0, 0, 0, 0, 9, 4, 1]}, "mean_frequency_cm-1": 1014, "mean_frequency_by_element_cm-1": {"Al": 415, "O": 492, "H": 1736}, "debye_temperature_of_the_mean_frequency_K": 1946, "widest_gap_cm-1": 1909, "branch_groups": [{"branches": 60, "range_cm-1": [0, 1134], "kinetic_energy_percent": {"O": 58, "H": 22, "Al": 20}}, {"branches": 4, "range_cm-1": [1151, 1186], "kinetic_energy_percent": {"H": 94}}, {"branches": 8, "range_cm-1": [1212, 1316], "kinetic_energy_percent": {"H": 94}}, {"branches": 8, "range_cm-1": [3225, 3425], "kinetic_energy_percent": {"H": 94}}, {"branches": 4, "range_cm-1": [3521, 3614], "kinetic_energy_percent": {"H": 94}}], "zero_point_energy_meV_per_atom": 188.6, "vibrational_free_energy_meV_per_atom": {"50 K": 189, "100 K": 188, "200 K": 186, "298 K": 179, "600 K": 136, "1000 K": 37}, "vibrational_entropy_J_per_K_mol_atoms": {"50 K": 0.1, "100 K": 1.0, "200 K": 4.5, "298 K": 8.4, "600 K": 18.8, "1000 K": 28.5}, "isochoric_heat_capacity_J_per_K_mol_atoms": {"50 K": 0.4, "100 K": 2.6, "200 K": 7.9, "298 K": 11.8, "600 K": 17.5, "1000 K": 20.4}, "isochoric_specific_heat_at_298_K_J_per_g_K": 1.06, "mean_on_site_force_constant_N_per_m": {"Al": 329, "O": 422, "H": 258}, "rms_displacement_along_one_axis_at_298_K_Å": {"Al": 0.06, "O": 0.072, "H": 0.136}, "rms_displacement_along_one_axis_at_0_K_Å": {"Al": 0.043, "O": 0.054, "H": 0.124}, "rms_displacement_by_axis_at_298_K_Å": {"Al": {"a": 0.062, "b": 0.06, "c": 0.06}, "O": {"a": 0.072, "b": 0.073, "c": 0.071}, "H": {"a": 0.141, "b": 0.134, "c": 0.132}}}, "measured": ["Measured on Al(OH)3 (gibbsite (hydrargillite), P21/c): heat capacity 93.03 J/(mol K) (298 K).", "Measured on Al2O3(H2O)3 (α, P21/c): heat capacity 186.3 J/(mol K) (298 K).", "Measured on Al(OH)3 (gibbsite, P21/c): highest zone-centre phonon 3620 cm⁻¹ (powder, infrared spectroscopy).", "Measured on Al2O3(H2O)3 (P21/c): standard entropy 33.51 cal/(mol K) (298 K).", "Measured on Al(OH)3 (monoclinic, P21/c): standard entropy 70 J/(mol K) (298.15 K)."], "ground_state": {"method": "r²SCAN", "program": "dft", "energy_above_hull_meV_per_atom": 0, "magnetic_order": "none"}, "notes_on_the_results": {"notes": ["The zone's boundary is listed only where a wave doubles the cell. The softest mode there has 60% of its kinetic energy on O and 36% on Al, and moves the atoms mostly along b."]}, "run_times": {"this_property": ["r²SCAN single point (28 atoms, 64 k-points): 16 s on 4 vCPUs (AMD EPYC).", "r²SCAN single point, 189 runs: from 5 s (28 atoms, 64 k-points) to 16 s (56 atoms, 32 k-points) on 16 vCPUs (AMD EPYC), summing to 34 min.", "r²SCAN DFPT permittivity and Born charges with their ground state (28 atoms, 72 k-points, further k-points of its own for the field's response): 10 s on 16 vCPUs (AMD EPYC).", "phonopy, phonon spectrum and thermal properties from given force constants (28 atoms): 7 s on 4 vCPUs (AMD EPYC).", "phonopy, phonon density of states from given force constants (28 atoms): 3 s on 4 vCPUs (AMD EPYC).", "phonopy, phonon dispersion from given force constants (28 atoms): 2 s on 4 vCPUs (AMD EPYC).", "Together these used 9.1 vCPU-hours."]}}